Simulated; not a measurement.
{"formula": "V2N", "space_group": "P-31m", "property": "phonon spectrum", "method": {"name": "harmonic phonons by finite displacements in r²SCAN", "program": "The DFT code for the forces and phonopy 4.13 for the interpolation, with our own scripts for the force constants and sums", "known_error": "In our tests on crystals that r²SCAN makes metals without moments, the entropy at 298 K was typically 2% from the measured one and at worst 13% too low (13 crystals), the highest optical frequency at Γ, without any longitudinal shift, typically 4% and at worst 14% (14), and the zone's boundary wasn't tested."}, "notes": ["The force constants are from frozen waves at 8 distinct wavevectors, on a superlattice that is at least 13 Å across.", "The electrons are smeared by 0.15 eV, which weakens any anomaly that comes from the Fermi surface.", "The sums over the modes are given whether or not the crystal survives to each temperature, and leave out anharmonicity, thermal expansion and the electrons' part.", "The k-points can move a metal's low modes far: in our tests a denser mesh raised one by half in one metal, and made a large imaginary one real in another.", "An instability that the Fermi surface causes between the calculated wavevectors could be missed, as could a weak one to a uniform strain.", "The Debye temperature is that of a Debye spectrum with the same mean frequency, and can lie far from the usual one, which rests on the sound waves.", "The dispersion's lines are in the reciprocal axes of the conventional cell, and run from Γ up to the wave that doubles the primitive cell. A point with * is interpolated, which is least sure for the lowest branches, and can make a real mode imaginary."], "values": {"has_imaginary_modes": false, "highest_frequency_cm-1": 672, "optical_frequencies_at_gamma_cm-1": [202, 202, 242, 242, 244, 277, 277, 282, 288, 290, 290, 290, 290, 354, 440, 602, 602, 602, 631, 634, 634, 642, 672, 672], "frequencies_at_zone_boundary_cm-1": {"A": [125, 125, 170, 170, 251, 251, 251, 252, 259, 259, 283, 283, 284, 284, 289, 334, 339, 356, 616, 616, 627, 629, 629, 632, 639, 664, 664], "M": [152, 165, 193, 206, 211, 213, 238, 252, 253, 258, 275, 285, 285, 295, 309, 325, 346, 391, 611, 617, 623, 633, 635, 642, 645, 646, 665], "L": [166, 190, 191, 215, 215, 216, 226, 236, 244, 250, 260, 271, 283, 290, 300, 360, 375, 377, 620, 622, 625, 627, 633, 636, 640, 645, 655]}, "dispersion_cm-1": {"(ζ, 0, 0)": {"ζ = 0": [0, 0, 0, 202, 202, 242, 242, 244, 277, 277, 282, 288, 290, 290, 291, 291, 354, 440, 602, 602, 602, 631, 634, 634, 642, 672, 672], "ζ = 1/4*": [88, 101, 162, 206, 209, 226, 231, 248, 264, 266, 271, 280, 290, 298, 302, 302, 355, 424, 606, 610, 618, 627, 637, 639, 640, 661, 668], "ζ = 1/2": [152, 165, 193, 206, 211, 213, 238, 252, 253, 258, 275, 285, 285, 295, 309, 325, 346, 391, 611, 617, 623, 633, 635, 642, 645, 646, 665]}, "(ζ, ζ, 0)": {"ζ = 0": [0, 0, 0, 202, 202, 242, 242, 244, 277, 277, 282, 288, 290, 290, 291, 291, 354, 440, 602, 602, 602, 631, 634, 634, 642, 672, 672], "ζ = 1/3*": [178, 178, 196, 199, 211, 211, 246, 246, 257, 262, 272, 288, 288, 292, 292, 347, 347, 363, 619, 622, 626, 626, 638, 638, 644, 644, 664], "ζ = 1/2": [152, 165, 193, 206, 211, 213, 238, 252, 253, 258, 275, 285, 285, 295, 309, 325, 346, 391, 611, 617, 623, 633, 635, 642, 645, 646, 665]}, "(0, 0, ζ)": {"ζ = 0": [0, 0, 0, 202, 202, 242, 242, 244, 277, 277, 282, 288, 290, 290, 291, 291, 354, 440, 602, 602, 602, 631, 634, 634, 642, 672, 672], "ζ = 1/4*": [88, 88, 157, 187, 187, 244, 244, 257, 272, 272, 285, 285, 287, 287, 289, 294, 354, 408, 609, 609, 616, 629, 632, 632, 642, 668, 668], "ζ = 1/2": [125, 125, 170, 170, 251, 251, 251, 252, 259, 259, 283, 283, 284, 284, 289, 334, 339, 356, 616, 616, 627, 629, 629, 632, 639, 664, 664]}}, "density_of_states": {"bin_width_cm-1": 40, "percent_of_modes": [0, 0, 1, 3, 7, 13, 18, 13, 4, 4, 1, 0, 0, 0, 0, 23, 11]}, "mean_frequency_cm-1": 382, "mean_frequency_by_element_cm-1": {"V": 276, "N": 595}, "debye_temperature_of_the_mean_frequency_K": 734, "widest_gap_cm-1": 162, "branch_groups": [{"branches": 18, "range_cm-1": [0, 440], "kinetic_energy_percent": {"V": 95}}, {"branches": 9, "range_cm-1": [602, 672], "kinetic_energy_percent": {"N": 90, "V": 10}}], "zero_point_energy_meV_per_atom": 71.1, "vibrational_free_energy_meV_per_atom": {"50 K": 71, "100 K": 70, "200 K": 64, "298 K": 50, "600 K": -26, "1000 K": -182}, "vibrational_entropy_J_per_K_mol_atoms": {"50 K": 0.3, "100 K": 2.7, "200 K": 9.9, "298 K": 16.5, "600 K": 31.2, "1000 K": 43.3}, "isochoric_heat_capacity_J_per_K_mol_atoms": {"50 K": 1.2, "100 K": 6.4, "200 K": 14.4, "298 K": 18.6, "600 K": 23.0, "1000 K": 24.2}, "isochoric_specific_heat_at_298_K_J_per_g_K": 0.481, "mean_on_site_force_constant_N_per_m": {"V": 262, "N": 304}, "rms_displacement_along_one_axis_at_298_K_Å": {"V": 0.055, "N": 0.057}, "rms_displacement_along_one_axis_at_0_K_Å": {"V": 0.037, "N": 0.048}, "rms_displacement_by_axis_at_298_K_Å": {"V": {"c": 0.055, "perpendicular to c": 0.055}, "N": {"c": 0.059, "perpendicular to c": 0.057}}}, "measured": ["Measured: standard entropy 53.4 J/(mol K) (298 K)."], "structure": {"cell": {"a": 4.874, "c": 4.519}, "sites": [["V", "6k", 0.3371, 0, 0.2455], ["N", "1a", 0, 0, 0], ["N", "2d", "1/3", "2/3", 0.5]], "relaxed_in": "r²SCAN", "starting_structure": "a calculated one from the Materials Project"}, "ground_state": {"method": "r²SCAN", "program": "dft", "energy_above_hull_meV_per_atom": 0, "magnetic_order": "none"}, "notes_on_the_results": {"notes": ["The zone's boundary is listed only where a wave doubles the cell. The softest mode there has 96% of its kinetic energy on V, and moves the atoms mostly perpendicular to c. V moves furthest."]}, "run_times": {"this_property": ["r²SCAN single point (9 atoms, 1,200 k-points): 21 s on 4 vCPUs (Intel Xeon).", "r²SCAN single point, 54 runs: from 18 s (9 atoms, 1,200 k-points) to 18 min (54 atoms, 200 k-points) on 16 vCPUs, summing to 3.1 h.", "phonopy, phonon spectrum and thermal properties from given force constants (9 atoms): 2 s on 4 vCPUs (AMD EPYC).", "phonopy, phonon density of states from given force constants (9 atoms): 2 s on 4 vCPUs (AMD EPYC).", "phonopy, phonon dispersion from given force constants (9 atoms): 2 s on 4 vCPUs (AMD EPYC).", "Together these used 50 vCPU-hours."]}}